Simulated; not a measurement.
{"property": "adsorption energy", "adsorbate": "SiMe3(NHSiMe3)", "adsorbate_name": "hexamethyldisilazane", "adsorbate_formula": "C6H19NSi2", "surface": "bare Pt(111)", "series": ["Adsorption of trimethylsilyl compounds, Me3SiX, on bare Pt(111), changing the group X", "Adsorption of SiMe3(NHSiMe3) on the close-packed faces of bare metals, changing the metal"], "definition": "The energy of the slab with one adsorbate, less those of the relaxed clean slab and the free adsorbate, so that a negative one means binding. It has no zero-point, thermal or spin–orbit term.", "method": "Plane-wave PAW DFT, with a dipole correction and Gaussian smearing of 0.2 eV, extrapolated to none. r²SCAN+rVV10 relaxed the slabs at a cutoff of 570 eV with a Γ-centred 3×3 mesh. rev-vdW-DF2 and vdW-DF2 each relaxed the lowest structure and its references again, with no search of its own (so a looser form may be lower in it) and with the slab scaled to its own lattice, at 510 eV (570 for vdW-DF2). The free adsorbate is in a box, at Γ with 0.01 eV of smearing, relaxed from a conformer that the learned potential OrbMol chose. The DFT code's cutoffs are the middle of a smooth edge, and its single points have its search for lower electronic states. The slab's runs have no spin.", "slab": "The slab was cut from the bulk crystal, with 4 atomic layers. The lowest 2 are held at the bulk's places. Its cell has 64 Pt, and one adsorbate on one side, which is 0.94 per nm².", "search": "The learned potential PET-MAD with D3 and another learned potential proposed poses from 240 starts and 48 further moves. DFT took a few steps in 11 trials, and went on to relax 5. The search was for the whole molecule, and didn't look for its reactions, whose products may lie much lower. Starts were put in contact, so a barrier may lie between the gas and a structure here.", "known_errors": "Against 16 measured energies of NH₃ and small organic molecules on Cu, Ag, Au and Pt, r²SCAN+rVV10 failed our check. It missed them by 0.22 eV on average (31% of their mean), always binding too strongly, and changes between like cases by 0.22 eV (42%). The other methods' errors in the energies were 11% in rev-vdW-DF2, 34% in vdW-DF2 and 55% in RPBE (4 cases). None of those adsorbates had Si. Against the RPA on its own structures, on Cu, Ru, Mo and TiN, r²SCAN+rVV10 bound molecules more strongly by 0.42 eV on average (44%, in 38 cases), and atoms and radicals by 0.45 eV (12%, in 17). rev-vdW-DF2 did so by 21% and 13%. In 70 random cases, two searches that were at least as thorough as this one differed by over 0.05 eV in five (by up to 1.2 eV, or about 50%), and in a sixth only one of them found a minimum with the molecule whole. So a lower structure is missed in a few per cent or more. In 25 cases, 1.3 to 2 times the area moved the energy by 0.02 eV on average (1%), and 0.19 at most. On ten metallic faces two more held layers moved CO's and O's energies by 0.06 eV on average (2%), and by 0.13 at most.", "notes": ["The energies here count from the unsheared slab, with the crystal's own stacking."], "adsorption_energy_eV": {"r²SCAN+rVV10": -1.13, "rev-vdW-DF2": -0.9, "vdW-DF2": -0.77}, "agreement": "The 3 functionals agree on the sign. They span 0.36 eV, or 32% of r²SCAN+rVV10's value.", "lower_product_from_another_start": {"about": "So in r²SCAN+rVV10 the whole adsorbate is at best metastable. The barrier to this wasn't calculated and may be high, and other products may lie lower.", "binding": "It is split into C5H16NSi2 (bonded to the surface's Pt) and CH3 (bonded to the surface's Pt). Within the adsorbate 1 Si–C bond opened.", "energy_from_the_same_zero_eV": {"r²SCAN+rVV10": -2.51, "rev-vdW-DF2": -2.07, "vdW-DF2": -1.3}}, "log10_of_the_desorption_rate_per_s": {"about": "Only an estimate, which takes the binding energy for the barrier. Its prefactor of 1e16 per second is assumed, and could be off by two or three powers of ten. Each 0.1 eV of error in the energy is about another, and r²SCAN+rVV10 mostly binds too strongly, so the true rate is probably higher, and may lie outside the range. A reaction may come first.", "150 °C": {"r²SCAN+rVV10": 3, "range_over_the_functionals": [3, 7]}, "300 °C": {"r²SCAN+rVV10": 6, "range_over_the_functionals": [6, 9]}}, "in_r²SCAN+rVV10": {"geometry": {"about": "A bond here is a distance within 0.4 Å of the sum of two covalent radii, or 0.3 Å with H, and a partial one within about 0.7 Å.", "binding": "Its H is near enough to the surface's Pt for a long or partial bond.", "bonds_to_the_surface": {"adsorbate H (which had bonds to 1 C) to surface Pt": {"ang": [2.18], "bond_index_ICOBI": [0.04]}}, "height_of_its_lowest_C_over_the_outermost_Pt_ang": 3.28, "its_most_changed_bonds_free_and_adsorbed_ang": {"C–H": [[1.092, 1.112], [1.093, 1.112], [1.093, 1.107], [1.093, 1.106]]}, "largest_move_in_the_slab_but_for_H_ang": {"Pt": 0.02}, "shortest_distance_to_its_periodic_images_ang": 3.65}, "parts_of_the_energy_eV": {"straining_the_slab": 0.0, "straining_the_adsorbate": 0.09, "between_its_periodic_images_without_the_slab": -0.02, "joining_the_two_in_those_shapes": -1.2}, "rVV10's_term_within_the_whole_eV": -0.77, "bader_charges_e": {"net_on_the_adsorbate's_atoms": 0.1, "at_its_closest_bonds_before_and_after": {"adsorbate H (which had bonds to 1 C)": [-0.01, 0.0], "surface Pt": [-0.05, -0.04]}}, "dipole_of_the_free_adsorbate_debye": 0.47, "work_function_clean_and_covered_eV": [5.82, 5.08], "d_band_centre_of_the_clean_site_from_the_fermi_level_eV": {"Pt": -2.36}, "other_relaxed_structures": [{"binding": "Its H is near enough to the surface's Pt for a long or partial bond.", "closest_bonds": ["adsorbate H (which had bonds to 1 C) to surface Pt, 2.25 Å"], "energy_from_the_same_zero_eV": -1.09}], "structure": {"about": "In Å, from the slab's nearest atom, with z along the outward normal.", "cell_ang": [[11.102, 0.0, 0.0], [-5.551, 9.615, 0.0], [0.0, 0.0, 31.0]], "adsorbate": ["Si 1.56 -3.99 3.99", "C -0.08 -4.56 3.28", "H 0.04 -4.65 2.18", "H -0.38 -5.55 3.64", "H -0.89 -3.85 3.46", "C 2.91 -5.14 3.39", "H 3.05 -5.00 2.30", "H 2.66 -6.19 3.54", "H 3.87 -4.93 3.86", "C 1.43 -4.09 5.86", "H 0.57 -3.55 6.25", "H 2.33 -3.71 6.35", "H 1.31 -5.14 6.15", "C -0.09 -0.23 3.28", "Si 1.55 -0.79 3.99", "C 1.42 -0.69 5.85", "C 2.89 0.36 3.39", "N 1.97 -2.39 3.47", "H 0.02 -0.15 2.17", "H -0.41 0.75 3.64", "H -0.90 -0.94 3.45", "H 0.56 -1.24 6.24", "H 2.31 -1.07 6.35", "H 1.29 0.36 6.14", "H 2.63 1.42 3.54", "H 3.04 0.22 2.30", "H 3.85 0.17 3.87", "H 2.58 -2.39 2.65"], "nearest_atoms_of_the_slab": ["Pt 0.00 0.00 0.00", "Pt 0.00 -4.81 0.00", "Pt 2.79 -4.81 0.00", "Pt 2.79 0.00 0.00", "Pt 1.39 -2.40 0.01", "Pt 4.17 -2.41 0.01", "Pt 4.17 2.40 -0.01", "Pt 4.17 -7.21 -0.01", "Pt 5.56 -4.81 0.00", "Pt 5.56 0.00 0.00", "Pt -1.39 -2.40 -0.01", "Pt -2.78 0.00 0.00", "Pt -2.78 -4.81 0.00", "Pt 1.39 2.41 0.00", "Pt 1.39 -7.22 -0.01"]}}, "as_the_other_functionals_relaxed_it": {"rev-vdW-DF2": {"lattice_longer_by_percent": 0.7, "distance_from_its_H_to_Pt_ang": 2.28}, "vdW-DF2": {"lattice_longer_by_percent": 4.9, "binding": "No atom of it is within bonding distance of the surface, and it has no ordinary hydrogen bond.", "distance_from_its_H_to_Pt_ang": 2.57}}, "orbital_levels_from_the_vacuum_eV": {"about": "An empty level within 1.2 eV of the vacuum is left out.", "r²SCAN+rVV10": {"free_adsorbate": {"highest_filled": -5.75}}}, "runs_below": "They are those on the slab with its adsorbate, and any that ran out of memory. The references' had like inputs, and are left out with their warnings. The first steps were stopped after six on purpose, which the DFT code can call a failure.", "run_times": ["run in the DFT code that needed more memory: 43 s on 8 vCPUs (AMD EPYC).", "relaxations with a learned potential, and not DFT (92 atoms): 36 s on one shared H100.", "search for poses with the learned potential PET-MAD-S 1.6.0 and D3 (92 atoms): 1,051 s on 16 vCPUs (Intel Xeon).", "r²SCAN+rVV10 first steps from several poses in the DFT code, 4 runs (92 atoms): 359 to 2,063 s each on 8 vCPUs (AMD EPYC).", "r²SCAN+rVV10 relaxation, 5 runs (92 atoms): 157 to 1,206 s each on 8 vCPUs (AMD EPYC).", "r²SCAN+rVV10 single point, 3 runs (92 atoms): 377 to 695 s each on 16 vCPUs (Intel Xeon).", "rev-vdW-DF2 relaxation, 2 runs (92 atoms): 259 to 465 s each on 8 vCPUs (AMD EPYC).", "rev-vdW-DF2 single point, 2 runs (92 atoms): 62 to 217 s each on 16 vCPUs (AMD EPYC, Intel Xeon).", "vdW-DF2 relaxation, 2 runs (92 atoms): 542 to 1,334 s each on 8 vCPUs (AMD EPYC, Intel Xeon).", "vdW-DF2 single point, 2 runs (92 atoms): 118 to 119 s each on 16 vCPUs (AMD EPYC, Intel Xeon)."]}